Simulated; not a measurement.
{"formula": "Ce3Pr5N8", "space_group": "R-3m", "property": "band gap", "method": {"name": "HSE06, without phonons or spin–orbit coupling", "program": "our DFT code", "known_error": "In our tests HSE06 left no gap in two magnets that are measured to have one of about 1 eV or more."}, "notes": ["The calculation keeps the crystal's symmetry, so it could miss a gap that needs orbitals or charges to order, or atoms to pair.", "The remaining notes are on the crystal's structure and ground state.", "Pr is calculated as trivalent, with its 4f electrons held in the core, so their moment and levels are left out. Its PAW file is pslibrary's, regenerated with an added f projector that was set by agreement with VASP.", "r²SCAN leaves the 4f electron of trivalent Ce at the Fermi level, which can make an insulator a metal. A partly filled 4f shell has several states in r²SCAN, and a calculation can end in one that is up to 0.1 eV per atom above the lowest.", "r²SCAN can give a metal moments that are too large, or that the real one lacks, and can choose the wrong order."], "caution": "Some of these results are doubtful; see the notes after them.", "values": {"band_gap_eV": 0.0, "sizes_of_the_largest_moments_within_atomic_spheres_μB": {"Ce": 0.85}}, "structure": {"cell": {"a": 7.284, "c": 17.859}, "sites": [["Ce", "9d", 0.5, 0, 0.5], ["Pr", "3a", 0, 0, 0], ["Pr", "3b", 0, 0, 0.5], ["Pr", "9e", 0.5, 0, 0], ["N", "6c", 0, 0, 0.2454], ["N", "18h", 0.1629, 0.8371, 0.0871]], "relaxed_in": "r²SCAN", "starting_structure": "a calculated one from the Alexandria database"}, "ground_state": {"method": "r²SCAN", "program": "our DFT code", "energy_above_hull_meV_per_atom": 4, "band_gap_eV": 0.0, "magnetic_order_without_the_4f_moments_of_Pr": "antiferromagnetic", "kind_of_order_is_decided_in_this_method": false}, "notes_on_the_results": {"notes": ["HSE06's state is the lower of two that were found with the d or f orbitals filled differently, by 39 meV per atom.", "HSE06's run for the gap ends with other moments than the ground state's: the net moment per formula unit goes from 0.00 to 0.46 μB.", "The remaining notes are on the crystal's structure and ground state.", "The magnetic order is undecided, since the lowest states are too close to rank with confidence."]}, "run_times": {"this_property": ["Our DFT code, HSE06 single point with band energies, 2 runs (32 atoms, 32 k-points, bands at 4 k-points, spin-polarised): 22 to 68 min each on 32 vCPUs (Intel Xeon).", "Our DFT code, PBEsol+U single point, with its SCF unconverged, 2 runs (32 atoms, 4 k-points, spin-polarised): 5.5 to 9.2 min each on 4 vCPUs (Intel Xeon).", "Our DFT code, PBEsol+U single point, 2 runs (32 atoms, 4 k-points, spin-polarised): 8.5 to 12 min each on 4 vCPUs (Intel Xeon).", "Our DFT code, PBEsol+U search for the lowest filling of the orbitals (32 atoms, 4 k-points, spin-polarised, light settings): 7.0 min on 16 vCPUs (Intel Xeon).", "Together these used 53 vCPU-hours."]}}